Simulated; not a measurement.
{"formula": "BeO", "space_group": "P6_3mc", "property": "the band gap in LAK, TASK, mTASK or HLE17, semilocal stand-ins for a hybrid", "method": {"name": "a meta-GGA made for gaps, starting from the crystal as relaxed in r²SCAN", "program": "VASP 6.6.1", "settings": {"functional": "mTASK"}, "run_in": "mTASK", "in_general": "Each meta-GGA is self-consistent on the ground state's structure and magnetic order, without spin–orbit coupling. In our tests against measured gaps, mean errors for s–p semiconductors and wide-gap insulators were: TASK +0.1 and −0.5 eV, mTASK +0.4 and +0.5, LAK −0.2 and −2.4, HLE17 −0.3 and −1.7, and r²SCAN −0.6 and −2.5. All were low for oxides with empty d shells, and TASK averaged −0.7 in oxides and fluorides. VASP gives the levels, and our own scripts find the band edges. Any check in GPAW calls Libxc through a wrapper of our own for LAK and HLE17, and makes some of its PAW files afresh."}, "structure": {"cell": {"a": 2.69, "c": 4.37}, "sites": [["Be", "2b", "1/3", "2/3", 0], ["O", "2b", "1/3", "2/3", 0.3777]], "relaxed_in": "r²SCAN", "starting_structure": "a measured one from the Crystallography Open Database"}, "values": {"band_gap_in_mTASK_in_eV": 10.25, "excess_of_the_least_direct_gap_over_the_band_gap_in_mTASK_in_eV": 0}, "notes_on_the_results": {"notes": ["Band gap in mTASK, by VASP, on the structure that r²SCAN gave: 10.25 eV, direct, at Γ.", "Band gap in r²SCAN itself, by our DFT code in the ground state: 8.55 eV, direct, at Γ."]}, "run_times": {"this_calculation": ["VASP, mTASK ground state and band-edge search (4 atoms, 486 k-points): 22 s on 16 vCPUs (AMD EPYC)."]}}